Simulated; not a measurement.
{"formula": "Y2TiMoO8", "space_group": "I-4", "property": "Seebeck coefficient against doping and temperature", "of": {"carriers": "holes"}, "method": {"name": "Boltzmann equation at a constant relaxation time, on HSE06's bands with spin–orbit coupling, as our own script fitted them to its levels and r²SCAN's", "program": "The DFT code and BoltzTraP2 26.3.1", "known_error": "In our only tests with gaps over 1 eV in r²SCAN, on three oxides and TiCoSb, whose gaps reach 2.2 eV, it fell short of all 14 measured coefficients, typically by a third."}, "notes": ["BoltzTraP2 interpolated the bands from 148 k-points that symmetry leaves distinct, and misses further points near the edges by about 1 meV.", "Each mass is that of one parabolic band with as many holes and the same conductivity or Seebeck coefficient.", "The values without an axis are for grains of all orientations side by side.", "While one sign of carrier conducts, the coefficient depends on how the relaxation time changes with energy, and not on its length. The second set of values has scattering in proportion to the density of states, which in doped crystals missed measurements by more, nearly always falling short, and sometimes had the wrong sign.", "Doping only moves the Fermi level in the static crystal's bands, which is crude at 10²¹ per cm³. Phonon drag and polarons are left out, and whether the crystal can be so doped or so heated isn't calculated.", "The remaining notes are on the crystal's structure and ground state.", "The gap in r²SCAN is typically 20 to 30% too narrow, by our tests."], "caution": "Some of these results are doubtful; see the notes after them.", "values": {"net_doping_per_cm3": [1e+18, 1e+19, 1e+20, 1e+21], "seebeck_coefficient_microvolt_per_K": {"300 K": [759, 561, 364, 180], "600 K": [834, 635, 437, 240], "900 K": [861, 662, 464, 265]}, "seebeck_coefficient_with_scattering_by_density_of_states_microvolt_per_K": {"300 K": [683, 485, 291, 124], "600 K": [796, 598, 400, 212], "900 K": [846, 648, 450, 255]}, "seebeck_coefficient_by_axis_microvolt_per_K": {"a": {"300 K": [763, 565, 368, 184], "600 K": [839, 641, 443, 246], "900 K": [865, 667, 469, 270]}, "c": {"300 K": [750, 551, 354, 165], "600 K": [812, 614, 416, 218], "900 K": [841, 643, 444, 245]}}, "conductivity_over_relaxation_time_1e18_per_ohm_m_s": {"300 K": [0.0071, 0.071, 0.7, 6.6], "600 K": [0.0056, 0.056, 0.56, 5.4], "900 K": [0.0046, 0.046, 0.46, 4.5]}, "conductivity_over_relaxation_time_by_axis_1e18_per_ohm_m_s": {"a": {"300 K": [0.008, 0.08, 0.79, 7.5], "600 K": [0.0066, 0.066, 0.65, 6.3], "900 K": [0.0056, 0.056, 0.56, 5.4]}, "c": {"300 K": [0.0053, 0.053, 0.52, 4.8], "600 K": [0.0036, 0.036, 0.36, 3.4], "900 K": [0.0027, 0.027, 0.27, 2.6]}}, "fermi_level_below_the_valence_band_top_eV": {"300 K": [-0.16, -0.1, -0.04, 0.03], "600 K": [-0.38, -0.26, -0.14, -0.02], "900 K": [-0.62, -0.45, -0.27, -0.08]}, "conductivity_mass_in_electron_masses": {"300 K": [4.0, 4.0, 4.0, 4.3], "600 K": [5.0, 5.0, 5.1, 5.3], "900 K": [6.1, 6.1, 6.1, 6.3]}, "seebeck_mass_in_electron_masses": {"300 K": [7.8, 7.9, 7.9, 8.0], "600 K": [7.0, 7.0, 6.9, 6.8], "900 K": [5.7, 5.7, 5.7, 5.5]}, "highest_power_factor_over_relaxation_time_1e10_W_per_m_K2_s": {"300 K": 21, "600 K": 31, "900 K": 31}, "doping_at_that_power_factor_per_cm3": {"300 K": 1e+21, "600 K": 1e+21, "900 K": 1e+21}, "seebeck_coefficient_at_that_power_factor_microvolt_per_K": {"300 K": 180, "600 K": 240, "900 K": 265}, "gap_of_these_bands_eV": 3.81}, "structure": {"cell": {"a": 5.138, "c": 11.02}, "sites": [["Y", "2a", 0, 0, 0], ["Y", "2c", 0, 0.5, 0.25], ["Ti", "2b", 0, 0, 0.5], ["Mo", "2d", 0, 0.5, 0.75], ["O", "8g", 0.1613, 0.2517, 0.834], ["O", "8g", 0.1695, 0.7467, 0.4114]], "relaxed_in": "r²SCAN", "starting_structure": "a guess, made by putting other elements into another crystal's structure, and relaxing or resizing it with learned potentials"}, "ground_state": {"method": "r²SCAN", "program": "dft", "energy_above_hull_meV_per_atom": 0, "magnetic_order": "none"}, "notes_on_the_results": {"notes": ["The bands are r²SCAN's, corrected by a fit to HSE06's own levels at 41 k-points. Near the edges the fit misses a point that is left out of it by about 1 meV, on average.", "The bands have a gap of 3.81 eV, against a gap of 2.77 eV in r²SCAN with spin–orbit coupling.", "Within 0.3 eV of their top, the valence bands have maxima at the zone-boundary point k = (0, 0, 1) (one valley, shared by 2 bands). Here k is in the reciprocal axes of the conventional cell. Valleys with a barrier of under 15 meV between them count as one.", "The highest power factor is sought among the dopings of 10¹⁷ to 10²¹ per cm³ that give the coefficient the carriers' own sign, and leave the Fermi level within 0.5 eV of the gap. At 300, 600 and 900 K it is still rising at one of those limits."]}, "run_times": {"this_property": ["r²SCAN+SOC single point with band energies, 4 runs (12 atoms, 75 k-points): from 13 s (bands at 8 k-points) to 50 s (bands at 129 k-points) on 16 vCPUs (Intel Xeon), summing to 1.7 min.", "Gaussian-process model of a hybrid's correction to the bands, 3 runs: 1 to 2 s each on 4 vCPUs (Intel Xeon), summing to 5 s.", "HSE06+SOC single point with band energies, 2 runs (12 atoms, 32 k-points, light settings): 2.3 min (bands at 15 k-points) and 2.4 min (bands at 18 k-points) on 16 vCPUs (Intel Xeon).", "BoltzTraP2, band interpolation and Boltzmann transport (12 atoms, 16 bands, 148 irreducible k-points): 8 s on 4 vCPUs (Intel Xeon).", "BoltzTraP2, band interpolation and search for valleys (12 atoms, 16 bands, 148 irreducible k-points): 2 s on 4 vCPUs (Intel Xeon).", "Together these used 1.7 vCPU-hours."]}}